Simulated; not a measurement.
{"formula": "GaCr2Ti2S8", "space_group": "Imm2", "property": "band gap", "method": {"name": "HSE06, without phonons or spin–orbit coupling", "program": "dft", "known_error": "In our tests on 44 magnetic insulators of 3d metals, HSE06 missed the measured gap, mostly an edge of absorption, by 0.7 eV on average, and was usually too wide."}, "notes": ["The least direct gap is taken within one spin.", "HSE06 can open a false gap in a magnetic chalcogenide, pnictide or intermetallic compound of V, Cr, Fe, Co or Ni that is really a metal, or make a real gap far too wide: in one of our tests three times the measured one.", "Coordinates of k are in the reciprocal axes of the conventional cell.", "The remaining notes are on the crystal's structure and ground state.", "Without a U, r²SCAN can turn an insulating sulfide or selenide with moments into a metal, as r²SCAN did GaV₄S₈ in our tests, though most such metals had no gap in HSE06 either.", "r²SCAN can give a metal moments that are too large, or that the real one lacks, and can choose the wrong order."], "structure": {"cell": {"a": 7.027, "b": 7.087, "c": 9.857}, "sites": [["Ga", "2a", 0, 0, 0], ["Cr", "4d", 0, 0.2419, 0.3739], ["Ti", "4c", 0.2168, 0, 0.5983], ["S", "4c", 0.2352, 0, 0.364], ["S", "4c", 0.2668, 0, 0.8617], ["S", "4d", 0, 0.2509, 0.6158], ["S", "4d", 0, 0.2703, 0.1265]], "relaxed_in": "r²SCAN", "starting_structure": "a guess, made by putting other elements into another crystal's structure, and relaxing or resizing it with learned potentials"}, "values": {"band_gap_eV": 0.62, "gap_type": "between opposite spins", "valence_top_at": "zone-boundary point k = (0.5, 0.5, 0.5)", "conduction_bottom_at": "Γ", "least_direct_gap_eV": 1.39, "least_direct_gap_at": "zone-boundary point k = (0.5, 0.5, 0)"}, "ground_state": {"method": "r²SCAN", "program": "dft", "energy_above_hull_meV_per_atom": 0, "band_gap_eV": 0.0, "magnetic_order": "ferromagnetic"}, "notes_on_the_results": {"notes": ["The valence top is in the majority spin, and the conduction bottom in the other.", "The structure was relaxed as a metal's, since r²SCAN leaves it no gap."]}, "run_times": {"this_property": ["HSE06 single point, 2 runs (13 atoms, 4×4×4 k-mesh, spin-polarised): 48 to 53 s each on 16 vCPUs (AMD EPYC).", "PBEsol+U single point (13 atoms, 2×2×2 k-mesh, spin-polarised): 7 s on 4 vCPUs (AMD EPYC).", "Together these used 27 vCPU-minutes."]}}